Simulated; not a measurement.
{"formula": "GdBi2O4I", "space_group": "P4/mmm", "property": "refractive index and optical absorption", "method": {"name": "r²SCAN by independent particles, moved to HSE06's gap, without excitons, local fields, phonons or spin–orbit coupling", "program": "dft", "known_error": "We have no test on magnets, and in our tests on 54 other crystals with direct gaps over 1.2 eV, it missed the refractive index measured below the gap by 3% on average."}, "notes": ["Spin–orbit coupling, which is left out, narrows the band gap by an estimated 0.42 eV, and may move the onsets by as much. A solar cell's efficiency could be far from this one.", "The onsets share the error of HSE06's gap. In our tests on 56 compounds of Tl, Pb or Bi, HSE06 without spin–orbit coupling missed the measured gap by 0.5 eV on average, and was usually too wide.", "The remaining notes are on the crystal's structure and ground state.", "The gap in r²SCAN is typically 20 to 30% too narrow, by our tests.", "With spin–orbit coupling a gap in r²SCAN is usually too narrow, so it needn't be nearer the real one than the gap without.", "r²SCAN can choose the wrong magnetic order, or give one to a crystal that really has none."], "structure": {"cell": {"a": 3.936, "c": 9.703}, "sites": [["Gd", "1a", 0, 0, 0], ["Bi", "2h", 0.5, 0.5, 0.256], ["O", "4i", 0, 0.5, 0.1448], ["I", "1b", 0, 0, 0.5]], "relaxed_in": "r²SCAN", "starting_structure": "a measured one from the Crystallography Open Database"}, "values": {"refractive_index_at_long_wavelengths": 2.43, "electronic_permittivity": 5.9, "refractive_index_at_589_nm": 2.58, "refractive_index_at_589_nm_by_polarisation": {"across c": 2.63, "along c": 2.49}, "birefringence_at_long_wavelengths": 0.106, "birefringence_at_589_nm": 0.139, "abbe_number": null, "onset_of_direct_absorption_at_1_per_μm_eV": 2.63, "onset_above_band_gap_eV": 0.51, "onset_of_direct_absorption_at_10_per_μm_eV": 3.51, "direct_absorption_at_589_nm_per_μm": 0, "efficiency_of_an_ideal_solar_cell_0.5_μm_thick_by_direct_absorption_percent": 7.5}, "ground_state": {"method": "r²SCAN", "program": "dft", "energy_above_hull_meV_per_atom": 0, "magnetic_order": "antiferromagnetic"}, "notes_on_the_results": {"notes": ["Every transition is moved up by 0.44 eV, which makes the least direct gap 2.61 eV, as in HSE06. The band gap in HSE06 is 2.12 eV, and without phonons nothing is absorbed between the two.", "The transition across r²SCAN's least direct gap is allowed: its Kane energy 2|p|²/m is 4.63 eV, as a mean over polarisations (6.9 across c and 0.00 along c). That is summed over the 2 transitions within about 0.03 eV of the lowest.", "Some polarisation reaches 1 per μm at 2.62 eV, and at 2.93 eV all of them do, a spread of 0.31 eV. By axis, it is first reached at 2.62 eV across c and 2.93 eV along c.", "Up to 10 eV, the mean ε₂, smoothed, has a peak of 11 at 6.2 eV.", "The mean index rises by 0.1686 from 656 to 486 nm, for an Abbe number of 9.4, which doesn't count, since the crystal absorbs at or near those wavelengths.", "Sunlight (AM1.5G) offers 12.0 mA/cm² above the band gap of 2.12 eV, of which a film 500 nm thick on a mirror, with no reflection at its front, absorbs 4.5 by direct transitions. With only the radiative loss of a perfect absorber with that gap, a film's efficiency would be 7.5%. With so indirect a gap a real film also absorbs with a phonon's help, as silicon does, and could be far more efficient.", "In a magnet one shift for all transitions is crude, and those within an ion's own shell, which colour many such crystals, are missing. If p, d or f levels of Bi and I form a band edge, spin–orbit coupling mixes them, which can shrink the spread between polarisations. r²SCAN misplaces the f levels of Gd, so the transitions from or to them are unreliable."]}, "run_times": {"this_property": ["HSE06 single point with band energies (16 atoms, 32 k-points, bands at 1 k-point, spin-polarised): 43 s on 16 vCPUs (AMD EPYC).", "PBEsol+U single point (16 atoms, 8 k-points, spin-polarised): 7 s on 4 vCPUs (AMD EPYC).", "HSE06 single point (16 atoms, 32 k-points, spin-polarised): 86 s on 16 vCPUs (AMD EPYC).", "r²SCAN single point with independent-particle optics, 2 runs (16 atoms, 128 k-points, spin-polarised): 90 s (1 k-point for the optics, 50 empty bands) and 17 min (83 empty bands) on 4 vCPUs (AMD EPYC).", "Together these used 1.8 vCPU-hours."]}}